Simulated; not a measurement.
{"fragment": "CH3Br", "formula": "CH3Br", "face": "NbSi₂(10-12)", "about": "Part of a network of reactions for the thermal atomic layer deposition of NbSi2 on itself. The slab was cut from the crystal at rev-vdW-DF2's lattice (a = 4.810, c = 6.607 Å), and is 7.6 Å thick, with its lowest 52% of atoms held and Si outermost. In rev-vdW-DF2 it had the lowest surface energy, by only 1 to 3%, of 24 endings of 6 low-index faces that aren't polar, each in its smallest cell, at chemical potentials midway between those of the film's equilibria with its two neighbouring solids. In rev-vdW-DF2's tests of this slab with Cl, CO and an adatom, a finer k-mesh than the energies' moved an energy of adsorption by up to 0.006 eV (0.5%), a wider cell (where the site was the same) by 0.01 eV (1.0%), and more held layers by 0.03 eV (2.5%), where the percentages are of those energies' mean size.", "method": "Plane-wave PAW DFT. rev-vdW-DF2 made the structures and vibrations, from starts that learned potentials proposed, and r²SCAN+rVV10, optB88-vdW and RPBE are single points on those structures. optB88-vdW is close kin to rev-vdW-DF2, so their agreement shows little, and RPBE has no dispersion, so it binds large fragments too weakly. A star marks what is adsorbed. Each fragment is alone in its cell on a clean face, where a film that grows is crowded and rough. Energies are electronic, with no zero-point energy unless they say so. The slab is Nb27Si60, with its lowest 45 atoms held, in a cell of 1.53 nm² by 25 Å, with a dipole correction. Its k-mesh is 2×2 shifted for structures and 3×3 shifted for energies, which are extrapolated from a Gaussian smearing of 0.2 eV. Each energy had a search for lower electronic states. rev-vdW-DF2's also tested for a magnet, and the other methods have spin only where it found one. Free molecules and solids were relaxed in rev-vdW-DF2 too, in cells and meshes of their own, and each method has one cutoff for them and the slab. Atoms count as bonded within 1.22 times the sum of their covalent radii plus 0.1 Å, and hollows of different stacking aren't told apart. Wavenumbers are with the slab held still, so by the reduced mass the stretch of a bond to one of its atoms is too low, by up to about half where that atom is much the lighter.", "search": "The learned potential PET-MAD relaxed 40 starts, which were made by docking it at random sites. It then tried 16 changes to the lowest. Another learned potential relaxed 96 more starts. DFT relaxed 5 of the proposed structures.", "known_errors": ["Against 9 binding energies of H, O and small molecules on Ru, Rh and Ir, derived from measurements, the mean absolute error was 0.33 eV (29% of the mean size) in rev-vdW-DF2, 0.49 (43%) in r²SCAN+rVV10, 0.33 (29%) in optB88-vdW and 0.29 (25%) in RPBE. In rev-vdW-DF2, all of them were too strong. RPBE's error is mostly that of NH₃ and two alkanes, which it binds too weakly or not at all. In rev-vdW-DF2, 7 differences between them of over 0.2 eV (0.61 on average) were 25% off, and 100% had the right sign. So rev-vdW-DF2 missed our pass mark (0.2 eV and 25%, with differences under 50% off and 85% right in sign). Trends between faces are barely tested. No measured case had a halogen, a precursor or a large ligand, or was on Mo or a compound.", "A random 75 early fragments were searched again, about three times as hard and from another seed. In rev-vdW-DF2 that found a state over 0.1 eV lower (3% of a mean formation energy) in 6 of them, by at most 0.8 eV. The larger ones among them had had about 50 to 65 starts on PET-MAD, where later ones have 112."], "adsorption_energy_eV": {"reaction": "CH3Br(g) → CH3Br*", "rev-vdW-DF2": -0.51, "r²SCAN+rVV10": -0.55, "optB88-vdW": -0.53, "RPBE": 0.06, "range": "0.61 eV, 148% of their mean size (0.04 eV without RPBE)", "signs": "differ, but only by RPBE's"}, "formation_energy_eV": {"reaction": "CH4(g) + HBr(g) → CH3Br* + H2(g)", "rev-vdW-DF2": 0.25, "r²SCAN+rVV10": 0.29, "optB88-vdW": 0.2, "RPBE": 0.9, "range": "0.70 eV, 171% of their mean size (0.09 eV without RPBE)", "signs": "agree"}, "desorption": {"about": "Whole, by detailed balance with an ideal gas, assuming that every collision sticks with no barrier, on 15 sites a nm². It may react sooner. The adsorbate's atoms vibrate harmonically on a rigid slab, with imaginary modes and those under 50 cm⁻¹ raised to that, which understates the entropy of what is loosely bound.", "°C": [200, 300, 400], "rev-vdW-DF2_zero_point_change_on_adsorbing_eV": 0.02, "free_energy_of_adsorption_at_10_Pa_eV": {"rev-vdW-DF2": [0.61, 0.82, 1.04], "r²SCAN+rVV10": [0.57, 0.78, 1.0], "optB88-vdW": [0.59, 0.81, 1.02]}, "log10_rate_constant_per_s": {"rev-vdW-DF2": [10.4, 11.1, 11.6], "r²SCAN+rVV10": [9.9, 10.8, 11.3], "optB88-vdW": [10.2, 11.0, 11.5], "range": [0.5, 0.3, 0.3]}, "unbound_at_this_structure_or_too_weakly_bound_for_a_rate_in": ["RPBE"]}, "in_rev-vdW-DF2": {"bonded": "Br to 1 Nb", "bonds_to_the_slab_Å": {"Br5–Nb(s)": [2.88]}, "own_bonds_Å": {"C1–H2": 1.09, "C1–H3": 1.09, "C1–H4": 1.09, "C1–Br5": 1.98}, "bader_charge_e": -0.0, "bader_charges_e": {"C1": -0.03, "H2": 0.06, "H3": 0.06, "H4": 0.06, "Br5": -0.15}, "work_function_eV": {"clean": 4.98, "with_it": 4.46}, "d_band_centre_of_the_bonded_atoms_when_clean_eV": 0.64, "largest_move_of_a_slab_atom_Å": 0.09, "wavenumbers_cm-1": "39 47 71 87 123 133 522 915 919 1251 1398 1407 2970 3085 3102", "poses_and_their_eV_above_it_on_the_structures_mesh": [["Br to 1 Nb", 0.0], ["Br to 1 Nb", 0.02], ["Br to 1 Nb", 0.07]], "structure_Å": "C1 0.00 0.00 2.90; H2 0.11 0.02 3.98; H3 0.17 0.98 2.44; H4 -0.95 -0.44 2.58; Br5 1.43 -1.19 2.21; Nb(s) 1.25 -1.31 -0.66"}, "run_times": ["a search for a fragment's poses with the learned potential PET-MAD (92 atoms): 155 s on 16 vCPUs (AMD EPYC).", "relaxations with a learned potential, and not DFT (92 atoms): 12 s on one shared H100.", "rev-vdW-DF2 relaxation of a slab, 6 runs (87 to 92 atoms): 33 to 326 s each on 16 vCPUs (AMD EPYC, Intel Xeon).", "rev-vdW-DF2 single point on a slab, with a search for lower electronic states, 3 runs (87 to 92 atoms): 16 to 278 s each on 16 vCPUs (AMD EPYC).", "r²SCAN+rVV10 single point on a slab, with a search for lower electronic states, 2 runs (87 to 92 atoms): 89 to 109 s each on 16 vCPUs (AMD EPYC).", "optB88-vdW single point on a slab, with a search for lower electronic states, 2 runs (87 to 92 atoms): 48 s each on 16 vCPUs (AMD EPYC).", "RPBE single point on a slab, with a search for lower electronic states, 2 runs (87 to 92 atoms): 24 to 46 s each on 16 vCPUs (AMD EPYC).", "rev-vdW-DF2 force constants of an adsorbate by finite differences in the DFT code (92 atoms): 709 s on 16 vCPUs (Intel Xeon)."]}